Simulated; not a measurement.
{"formula": "Lu3B5O12", "space_group": "Pmna", "property": "point defect", "of": {"defect": "interstitial O"}, "method": {"name": "HSE06 supercell at one k-point, with the atoms held where r²SCAN left them after a search in PBEsol, and corrected for its size", "program": "VASP 6.6.1, with our DFT code for the band gap and the permittivities, and pydefect 0.10.1 for the correction"}, "notes": ["Charges from +2 to −2 were calculated, in a supercell of 160 atoms whose images lie 9.1 Å apart. There, at one mean-value k-point, away from Γ, VASP relaxed 16 defect structures with PBEsol, and then, with r²SCAN, the best at each charge that the defect held. A relaxation stops, often at its first step in the second functional, once it is predicted to gain under 4 meV more in the first or 8 meV in the second, and that gain is counted. One that runs out of steps may have up to 50 meV left. The size correction (after Kumagai and Oba) uses a static permittivity of 9.6 to 10.1 by axis.", "Each charge's spin was chosen at a k-point that splits degenerate levels, and in PBEsol unless another came close there, so a higher one may be the true one. Only its likeliest places were calculated, so a lower one may have been missed. Only the nearest neighbours are listed, so longer bonds may be left out.", "The remaining notes are on the crystal's structure and ground state.", "The measured crystal that matches it was made under high pressure, and may be only metastable at normal pressure.", "The gap in r²SCAN is typically 20 to 30% too narrow, by our tests."], "caution": "Some of these results are doubtful; see the notes after them.", "values": {"host_band_gap_eV": 7.17, "stable_charges": [2, 1, 0, -1, -2], "transition_levels": [{"charges": "+2/+1", "above_valence_band_eV": 0.84, "below_conduction_band_eV": 6.32}, {"charges": "+1/0", "above_valence_band_eV": 0.95, "below_conduction_band_eV": 6.22}, {"charges": "0/-1", "above_valence_band_eV": 3.69, "below_conduction_band_eV": 3.48}, {"charges": "-1/-2", "above_valence_band_eV": 4.07, "below_conduction_band_eV": 3.1}]}, "structure": {"cell": {"a": 12.728, "b": 4.573, "c": 12.424}, "sites": [["Lu", "4e", 0.1322, 0, 0], ["Lu", "8i", 0.1354, 0.0028, 0.3064], ["B", "4f", 0.3384, 0.5, 0], ["B", "4h", 0, 0.4575, 0.3736], ["B", "4h", 0, 0.4628, 0.1492], ["B", "8i", 0.2019, 0.4677, 0.8491], ["O", "4g", 0.25, 0.66, 0.25], ["O", "4h", 0, 0.2394, 0.6398], ["O", "4h", 0, 0.242, 0.0697], ["O", "4h", 0, 0.3043, 0.2613], ["O", "8i", 0.0949, 0.3396, 0.855], ["O", "8i", 0.0959, 0.335, 0.4257], ["O", "8i", 0.2041, 0.2215, 0.1517], ["O", "8i", 0.2331, 0.3087, 0.5644]], "relaxed_in": "r²SCAN", "starting_structure": "a measured one from the Crystallography Open Database"}, "ground_state": {"method": "r²SCAN", "program": "our DFT code", "energy_above_hull_meV_per_atom": 0, "magnetic_order": "none"}, "notes_on_the_results": {"notes": ["VASP then ran HSE06 on five of the defect's structures and on the perfect cell, with the atoms held. Those are the states that were stable in r²SCAN or might become so, and the hybrid hasn't tested any other charge. The valence-band top is the perfect cell's highest level, moved by r²SCAN's step from its k-point to the true top, and the gap of 7.2 eV is HSE06's by our DFT code.", "As the Fermi level rises through the gap, the defect's charge goes from +2 to +1, then 0, then −1, then −2. (+2/+1) lies 0.84 eV above the valence-band top and 6.32 eV below the conduction-band bottom. (+1/0) lies 0.95 eV above the valence-band top and 6.22 eV below the conduction-band bottom. (0/−1) lies 3.69 eV above the valence-band top and 3.48 eV below the conduction-band bottom. (−1/−2) lies 4.07 eV above the valence-band top and 3.10 eV below the conduction-band bottom.", "Counting from the valence-band top, the study from r²SCAN's energies, in the same gap, has (+2/+1) at 0.64 eV; (+1/0) at 1.10 eV; (0/−1) at 3.46 eV; (−1/−2) at 4.04 eV.", "At a charge of −2, it has 2 Lu at 1.99 Å and 4 O at 2.36 to 2.42 Å. At a charge of −1, with one unpaired electron and 76% of the atoms' spin on one O, it has 6 O at 2.14 to 2.60 Å, 2 Lu at 2.16 Å and 2 B at 2.55 Å. At a charge of 0, it has 1 O at 1.45 Å. At a charge of +1, with one unpaired electron and 81% of the atoms' spin on two O, it has 1 O at 1.36 Å. At a charge of +2, it has 2 O at 1.44 Å.", "At a charge of +1, HSE06 leaves a force of 1.6 eV/Å, net of any in the perfect cell, on an atom, so that state might gain up to some tenths of an eV by relaxing.", "The charge +1 is stable by only 0.05 eV, which is within this method's error, so it may not be stable at all. In the study in r²SCAN, the last hole at a charge of +2 and +1 is bound hardly more deeply, if at all, than one that traps itself in the perfect crystal, which gains 0.96 eV with its self-interaction avoided. So it may belong or pass to the host, and those charges may not be stable. HSE06 often makes so wide a gap too narrow, by a few tenths of an eV or, in the widest, by over 2 eV, so levels may lie further from one edge or both than is given, and one just inside the true gap may be missed."], "on_the_method": {"known_error": "This sort of defect wasn't checked systematically, but donors' levels deeper than 0.1 eV were 0.3 eV from measured ones on average, and anion vacancies' 0.5 eV."}}, "run_times": {"this_property": ["Our DFT code, r²SCAN single point (80 atoms, 12 k-points): 9 s on 16 vCPUs (AMD EPYC).", "Our DFT code, HSE06 single point with band energies (80 atoms, 8 k-points, bands at 2 k-points): 5.3 min on 32 vCPUs (Intel Xeon).", "Our DFT code, r²SCAN single point with band energies (80 atoms, 32 k-points, bands at 4 k-points): 22 s on 16 vCPUs (AMD EPYC).", "Our DFT code, r²SCAN DFPT Γ-point phonons, permittivity and Born charges with their ground state (80 atoms, 12 k-points, further k-points of its own for the field's response): 4.2 min on 16 vCPUs (AMD EPYC).", "pydefect, finite-size charge corrections, 19 runs: 2 to 4 s each on 4 vCPUs, summing to 62 s.", "Its runs, timed or not, include those on the perfect crystal, and the semilocal search for the defect's structures."]}}